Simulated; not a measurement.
{"formula": "ZrNb2Al5", "space_group": "I4/mmm", "property": "electric field gradients and quadrupole couplings", "method": {"name": "r²SCAN", "program": "dft", "known_error": "In our tests on 74 crystals, 83 quadrupole couplings of various elements lay typically 10% from the measured ones, and within 25% four times in five, though small ones can be far off."}, "notes": ["The gradients are for atoms at rest. Vzz is the tensor's principal value of largest size. A coupling is the size of eQVzz/h, for the isotope's tabulated quadrupole moment Q (Stone, IAEA, INDC(NDS)-0833, 2021). A site's number counts its element's sites in the structure's order."], "caution": "Some of these results are doubtful; see the notes after them.", "structure": {"cell": {"a": 4.025, "c": 16.727}, "sites": [["Zr", "2a", 0, 0, 0], ["Nb", "4e", 0, 0, 0.2457], ["Al", "2b", 0, 0, 0.5], ["Al", "8g", 0, 0.5, 0.1274]], "relaxed_in": "r²SCAN", "starting_structure": "a calculated one from the Alexandria database"}, "values": {"sites": {"Zr": {"Vzz_1e21_V_per_m2": 0.28, "asymmetry": 0.0, "isotope": "91Zr", "quadrupole_coupling_size_MHz": 1.17, "highest_NQR_line_MHz": 0.351}, "Nb": {"Vzz_1e21_V_per_m2": 4.5, "asymmetry": 0.0, "isotope": "93Nb", "quadrupole_coupling_size_MHz": 34.8, "highest_NQR_line_MHz": 5.8}, "Al1": {"Vzz_1e21_V_per_m2": 3.23, "asymmetry": 0.0, "Vzz_axis": "along c", "isotope": "27Al", "quadrupole_coupling_size_MHz": 11.5, "highest_NQR_line_MHz": 3.44}, "Al2": {"Vzz_1e21_V_per_m2": 1.8, "asymmetry": 0.92, "Vzz_axis": "at right angles to c", "isotope": "27Al", "quadrupole_coupling_size_MHz": 6.39, "highest_NQR_line_MHz": 1.71}}}, "ground_state": {"method": "r²SCAN", "program": "dft", "energy_above_hull_meV_per_atom": 43, "magnetic_order": "none"}, "notes_on_the_results": {"notes": ["By Löwdin's projections, Al1's p orbital along the axis of Vzz holds 0.57 electrons, and the two across it 0.77 each on average; Al2's p orbital along the axis of Vzz holds 0.67 electrons, and the two across it 0.78 each on average. These counts move charge from anions to cations, so they compare only between sites with like neighbours, and to about 0.03 electron. In our tests an imbalance of under 0.2 electron followed the gradient poorly.", "At Zr and Nb, a coarser mesh of k-points may change the gradient by up to a quarter, or by 0.04 × 10²¹ V/m² where it is small.", "Where the asymmetry is near 1, Vzz's sign and axis say little."]}, "run_times": {"this_property": ["r²SCAN single point with electric field gradients (8 atoms, 3,087 k-points): 10 s on 16 vCPUs (Intel Xeon).", "r²SCAN single point with electric field gradients (8 atoms, 1,600 k-points): 18 s on 4 vCPUs (Intel Xeon).", "r²SCAN single point (8 atoms, 675 k-points): 12 s on 4 vCPUs (Intel Xeon).", "Together these used 4.7 vCPU-minutes."]}}